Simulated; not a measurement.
{"formula": "K2ZrSe2S", "space_group": "C2/c", "property": "spin–orbit splittings at the band edges", "method": {"name": "r²SCAN with spin–orbit coupling", "program": "dft", "known_error": "In our tests on 11 semiconductors with no atom heavier than tellurium, r²SCAN's split-off energies were typically 5% under the measured ones (in Carrier and Wei, arXiv:cond-mat/0403409), while its gaps are usually too narrow, and its spin splittings have had only one test against measurement (Sakano et al., arXiv:1205.3005)."}, "notes": ["The bands, and so the gap, were made self-consistent with spin–orbit coupling, with no atom moved.", "The crystal has an inversion, which with time reversal keeps every level twofold, so no band's spins are split.", "Coordinates of k are in the reciprocal axes of the conventional cell.", "The remaining notes are on the crystal's structure and ground state.", "The gap in r²SCAN+rVV10 is typically 20 to 30% too narrow, by our tests."], "values": {"r²SCAN_gap_without_the_coupling_eV": 1.89, "r²SCAN_gap_with_the_coupling_eV": 1.88, "valence_top_at": "Γ", "conduction_bottom_at": "zone-boundary point k = (1, 0, 0)", "valence_spin_splitting_meV": 0, "valence_spin_splitting_coefficient_α_eV_Å": 0, "conduction_spin_splitting_meV": 0, "conduction_spin_splitting_coefficient_α_eV_Å": 0}, "structure": {"cell": {"a": 12.425, "b": 8.303, "c": 7.211, "beta": 98.04}, "sites": [["K", "8f", 0.155, 0.1536, 0.1799], ["Zr", "4e", 0, 0.5899, 0.25], ["Se", "8f", 0.1453, 0.4634, 0.5063], ["S", "4e", 0, 0.8709, 0.25]], "relaxed_in": "r²SCAN+rVV10", "starting_structure": "a calculated one from the Open Quantum Materials Database"}, "ground_state": {"method": "r²SCAN+rVV10", "program": "dft", "energy_above_hull_meV_per_atom": 36, "magnetic_order": "none"}, "notes_on_the_results": {"notes": ["Without the coupling, neither edge is a threefold level that lies clear of the other bands, so no split-off energy is given."]}, "run_times": {"this_property": ["r²SCAN single point, 2 runs (12 atoms): 14 s (30 k-points) and 34 s (5×5×5 k-mesh) on 4 vCPUs (Intel Xeon).", "r²SCAN single point with band energies (12 atoms, 30 k-points, bands at 76 k-points): 15 s on 16 vCPUs (Intel Xeon).", "r²SCAN single point with band energies, 2 runs (12 atoms, 30 k-points): 13 s (bands at 8 k-points) and 17 s (bands at 29 k-points) on 4 vCPUs (Intel Xeon).", "r²SCAN+SOC single point with band energies (12 atoms, 30 k-points, with a search for the band edges over many further k-points): 10 s on 16 vCPUs (AMD EPYC).", "Together these used 12 vCPU-minutes."]}}